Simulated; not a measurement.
{"formula": "C12H12FeO6", "space_group": "P2_1/c", "property": "magnetic ordering temperature, exchange couplings and magnons", "method": {"name": "r²SCAN+rVV10 fit to collinear orders' energies, with a classical Monte Carlo", "program": "The DFT code and UppASD 6.0.2", "known_error": "On insulators in our tests, it came within a quarter of the measured ordering temperature for 8 of 17, and was mostly too high."}, "notes": ["These values belong to the calculated collinear order, which may well not be the real one, and another order would have others.", "The couplings are from the energies of collinear orders, with the relaxed crystal held. 13 runs were made, in cells of up to 124 atoms. The k-meshes have 16 to 36 points.", "The Curie–Weiss temperature is much rougher than an ordering temperature, and can have the wrong sign where couplings compete.", "With the same couplings, quantum spins S would have mean-field and Curie–Weiss temperatures (S + 1)/S times as large as these classical ones.", "For Cr, Mn, Fe and Ni, r²SCAN's couplings are about 1.2 to 2.2 times too strong (judging by Alaei et al., arXiv:2504.15764). Classical spins order too low, which partly hides that in the temperature.", "The remaining notes are on the crystal's structure and ground state.", "Without a U, the gap in r²SCAN+rVV10 of a compound with moments on an open d shell can be several times too narrow.", "r²SCAN+rVV10 can choose the wrong magnetic order, or give one to a crystal that really has none."], "caution": "Some of these results are doubtful; see the notes after them.", "values": {"curie_temperature_K": null}, "structure": {"cell": {"a": 12.787, "b": 6.198, "c": 7.256, "beta": 93.32}, "sites": [["Fe", "2a", 0, 0, 0], ["H", "4e", 0.0823, 0.1008, 0.4106], ["H", "4e", 0.0796, 0.1199, 0.6266], ["H", "4e", 0.2437, 0.0778, 0.1126], ["H", "4e", 0.2969, 0.6059, 0.2083], ["H", "4e", 0.3659, 0.2133, 0.4662], ["H", "4e", 0.4594, 0.6501, 0.1454], ["C", "4e", 0.1466, 0.7506, 0.7533], ["C", "4e", 0.2532, 0.7448, 0.6932], ["C", "4e", 0.2946, 0.5626, 0.6258], ["C", "4e", 0.3989, 0.5356, 0.564], ["C", "4e", 0.4252, 0.1615, 0.9814], ["C", "4e", 0.4764, 0.6969, 0.5811], ["O", "4e", 0.0791, 0.2045, 0.5133], ["O", "4e", 0.0884, 0.5822, 0.7395], ["O", "4e", 0.1141, 0.5741, 0.3203]], "relaxed_in": "r²SCAN+rVV10", "starting_structure": "a measured one from the Crystallography Open Database"}, "ground_state": {"method": "r²SCAN+rVV10", "program": "dft", "energy_above_hull_meV_per_atom": 169, "magnetic_order": "ferromagnetic", "kind_of_order_is_decided_in_this_method": false}, "notes_on_the_results": {"notes": ["The fit is too poor for any of the figures below to be given as a value. Such a misfit comes from couplings of more than two spins, from orbitals that are filled differently in different orders, or from longer couplings than could be fitted.", "They are fitted to E = −Σ J e·e over pairs of unit vectors, so a positive J favours parallel spins. There are 4 couplings, out to 12.8 Å, which take in those of longer bonds. Of the couplings, 3 are too small to tell from none, and taken as none. The fit misses the energies by 1.3 meV per spin, where those energies span 16 meV per spin. The spins are Fe 4.0 μB, by the orders' net moments.", "The chief couplings in meV, each with the first atom's number of such neighbours: Fe–Fe +3.17 (4 at 4.77 Å).", "All of one atom's couplings add up to: Fe +12.7 meV.", "In the model this order is stable against every small turn, so no spiral, canting or other order lies lower.", "In a classical Monte Carlo (UppASD) it orders at 21 K, against 49 K in mean field. In one direction its order has next to no stiffness, since its layers or chains are hardly coupled or since couplings cancel, and a lone layer or chain of such spins never quite orders. So the Monte Carlo's figure is only an estimate: the temperature at which the order spreads across the finite sample that was simulated, or across one of its layers. Whether and where the real crystal orders would depend on its anisotropy and on quantum fluctuations, which are left out. The Curie–Weiss temperature is +49 K for these classical spins.", "Magnons, by UppASD's linear spin-wave theory without anisotropy: their band is 13 meV wide, and some spins twist almost freely, at least in one direction, so no stiffness is given for the long waves.", "The remaining notes are on the crystal's structure and ground state.", "Its volume ends 7% smaller than in the measured structure from which it began.", "The magnetic order is undecided, since the lowest states are too close to rank with confidence.", "The gap depends on the order: in r²SCAN+rVV10 and on the same k-points, another state, with opposed spins and no net moment, has a gap that is 0.11 eV wider."]}, "run_times": {"this_property": ["r²SCAN+rVV10 single point, 13 runs (spin-polarised): from 21 s (62 atoms, 36 k-points) to 51 s (124 atoms, 16 k-points) on 16 vCPUs (AMD EPYC), summing to 8.3 min.", "UppASD, classical Heisenberg Monte Carlo temperature scan with the model's ground state and spin waves (2 spins and 4 couplings per cell, supercells of some thousands of spins): 32 s on 16 vCPUs (AMD EPYC).", "Together these used 2.3 vCPU-hours."]}}